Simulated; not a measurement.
{"formula": "W4Co2C", "space_group": "Fd-3m", "property": "phonon-limited electrical resistivity", "method": {"name": "An attempt at harmonic phonons and their coupling to each spin's electrons by linear response in PBEsol, without spin–orbit coupling", "program": "dft", "known_error": "It leaves out magnons and disorder of the spins, and in our tests it gave 0.24 to 0.79 times the measured resistivities of seven magnets that are ordered at 300 K, and Fe's current a polarisation of 21%, against 77% measured in a film (arXiv:2412.20531)."}, "notes": ["It's in PBEsol since we don't run r²SCAN's linear response on magnets.", "The remaining notes are on the crystal's structure and ground state.", "r²SCAN puts the magnetic metals Cr, Fe and Co too low in energy beside many of their compounds, so one that has been made can seem unstable, most of all where that element is among its competing phases.", "r²SCAN can give a metal moments that are too large, or that the real one lacks, and can choose the wrong order."], "structure": {"origin_choice": 2, "cell": {"a": 11.253}, "sites": [["W", "16c", 0, 0, 0], ["W", "48f", 0.4347, 0.125, 0.125], ["Co", "32e", 0.206, 0.206, 0.206], ["C", "16d", 0.5, 0.5, 0.5]], "relaxed_in": "r²SCAN", "starting_structure": "a calculated one from the Materials Project"}, "values": {"resistivity_300K_microohm_cm": null}, "ground_state": {"method": "r²SCAN", "program": "dft", "energy_above_hull_meV_per_atom": 50, "magnetic_order": "ferromagnetic"}, "notes_on_the_results": {"notes": ["No value is given. PBEsol loses its moments, so the response would be of another state than the ground state's. Either state may be the real one."]}, "run_times": {"this_property": ["PBEsol single point, 2 runs (28 atoms): 19 s (3×3×3 k-mesh, spin-polarised) and 28 s (7×7×7 k-mesh) on 4 vCPUs (AMD EPYC).", "PBEsol single point (28 atoms, 7×7×7 k-mesh, spin-polarised): 26 s on 16 vCPUs (AMD EPYC).", "PBEsol relaxation (28 atoms, 5×5×5 k-mesh, 8 steps): 13 s on 16 vCPUs (AMD EPYC).", "Together these used 14 vCPU-minutes."]}}